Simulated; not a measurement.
{"formula": "Be2Si2As3P", "space_group": "C2", "property": "surface energy and band edges", "of": {"face": "(1 1 0)", "terminations": ["half a plane of As, with Be at 0.54 Å, As at 1.11 Å and Si at 1.81 Å beneath it as cut", "half a plane of As, with Be at 0.61 Å beneath it as cut"]}, "method": {"name": "r²SCAN on a slab, with HSE06 for the band edges that are marked so", "program": "dft", "known_error": "In our tests on ten faces, ionisation energies were on average 0.4 eV off in HSE06 and 0.8 in r²SCAN, and up to 1.1 and 1.7 too low (MgO), and seven faces' affinities 0.3 and 0.4 eV off on average, and up to 0.9 and 1.2; the surface energy is untested."}, "notes": ["The band edges are the crystal's own, and leave out the face's states in the gap, which either side may hold.", "The cut leaves half of one plane on each side, and a face that ends in a whole plane can have very different values.", "The cut breaks 6.4 Be–As (2.25 to 2.26 Å), 3.2 Be–P (2.18 Å) and 3.2 Si–As (2.35 Å) bonds per nm², for the two new faces together.", "The slab's two sides differ, so its energy and stress are their means, and any pair of numbers is in the order of the terminations.", "The slab is bare and stoichiometric. A learned potential (PET-OMat) chose its cut and starting positions, from which r²SCAN relaxed it, with its middle held. A reconstruction may have been missed.", "The remaining notes are on the crystal's structure and ground state.", "The gap in r²SCAN is typically 20 to 30% too narrow, by our tests."], "caution": "Some of these results are doubtful; see the notes after them.", "structure": {"cell": {"a": 11.766, "b": 5.283, "c": 5.275, "beta": 116.52}, "sites": [["Be", "4c", 0.1219, 0, 0.8638], ["Si", "4c", 0.1232, 0.5138, 0.379], ["As", "2a", 0, 0.2419, 0], ["As", "4c", 0.25, 0.2577, 0.7682], ["P", "2b", 0, 0.7697, 0.5]], "relaxed_in": "r²SCAN", "starting_structure": "a calculated one from the Open Quantum Materials Database", "slab": {"atoms": 80, "thickness_A": 23.6, "surface_cell": {"a": 6.45, "b": 9.87, "gamma": 102.6}}}, "values": {"mean_surface_energy_J_per_m2": 1.2, "ionisation_energy_eV": [4.86, 5.0], "electron_affinity_eV": [3.61, 3.74], "ionisation_energy_hse06_eV": [5.05, 5.2], "electron_affinity_hse06_eV": [3.45, 3.6], "empty_surface_states_below_conduction_bottom_eV": 0.72, "mean_tensile_surface_stress_averaged_over_directions_N_per_m": 2.9, "outer_atoms_move_out_from_slab_middle_A": [{"As": -0.05}, {"As": -0.13}]}, "ground_state": {"method": "r²SCAN", "program": "dft", "energy_above_hull_meV_per_atom": 4, "magnetic_order": "none"}, "notes_on_the_results": {"notes": ["Relaxing forms new Be–Si bonds of 2.39 Å.", "It moves Be atoms by up to 1.1 Å, so the values are of a face that has rearranged, and may no longer end as it was cut.", "Another cut of this face, which the learned potential puts about as low or lower, wasn't calculated to the end or failed a check."]}, "run_times": {"this_property": ["The learned potential PET-OMat, first guess at the structure, which DFT may not use (8 atoms): 9 s on 4 vCPUs (AMD EPYC).", "The learned potential PET-OMat, screening and relaxations of candidate slabs, 3 runs (at most 128 atoms): from 50 s (1 face) to 4.5 min (15 faces) on 16 vCPUs (AMD EPYC), summing to 6.8 min.", "r²SCAN single point, 25 runs: from 13 s (24 atoms, 16 k-points, cell with vacuum) to 3.5 min (80 atoms, 54 k-points, cell with vacuum) on 16 vCPUs (AMD EPYC), summing to 20 min.", "r²SCAN single point, 8 runs: from 11 s (8 atoms, 112 k-points) to 38 s (16 atoms, 120 k-points) on 4 vCPUs (AMD EPYC), summing to 2.9 min.", "r²SCAN relaxation in a fixed cell, 8 runs (cell with vacuum): from 13 s (24 atoms, 9 k-points, 5 steps) to 1.9 min (80 atoms, 12 k-points, 6 steps) on 16 vCPUs (AMD EPYC), summing to 5.3 min.", "r²SCAN single point with band energies, 4 runs (cell with vacuum): from 49 s (40 atoms, 25 k-points, bands at 20 k-points) to 2.0 min (80 atoms, 15 k-points, bands at 17 k-points) on 16 vCPUs (AMD EPYC), summing to 5.3 min.", "r²SCAN single point with band energies, 2 runs (8 atoms, bands at 1 k-point): 7 s (48 k-points) and 10 s (5×5×5 k-mesh) on 4 vCPUs (AMD EPYC).", "HSE06 single point with band energies, 2 runs (8 atoms, 5×5×5 k-mesh, bands at 1 k-point): 25 to 43 s each on 16 vCPUs.", "HSE06 single point, 4 runs (cell with vacuum): from 35 s (24 atoms, 9 k-points) to 2.1 min (48 atoms, 8 k-points) on 16 vCPUs (AMD EPYC), summing to 5.0 min.", "Together these used 12 vCPU-hours.", "These runs were for 6 cuts of its faces together."]}}